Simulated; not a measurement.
{"material": "amorphous SiO₂/largely crystalline HfO₂ with an oxide layer of 50% Ba and 50% Po", "family": "dipole layers between amorphous silica and largely crystalline hafnia", "design": {"dopant": "Ba", "codopant": "Po", "share": 50}, "added_cations_1e14_per_cm2": {"Ba": 3.63, "Po": 3.63}, "method": "Learned potentials made this structure. NEP89 quenched the two films, and PET-MAD relaxed them, and then, with every mass set to 25 u, melted the middle of the stack at 5000 K, held it at 3200 K for 4.5 ps, cooled it to 1400 K in 9 ps and then to 100 K, and relaxed it. r²SCAN at 500 eV (PAW, Γ point, dipole correction) then relaxed it for up to 12 steps, towards 0.12 eV/Å. Atoms tagged 0 stayed where the potentials put them, and those tagged 2 moved as one body. The undoped stacks' and crystalline oxides' values were calculated beforehand in the DFT code, with the same PAW files. A threshold shift is the vacuum step of a blank, which is the same stack with a layer of HfO₂, less this stack's.", "check_against_measurements": "This method missed its check: for six elements, differences between mean shifts were 0.32 V off, where 0.25 was allowed and predicting no change gives 0.44. That supports a large change's direction, and not its size. The other quantities are unchecked. No measured shift was compared for Ba. No measured shift was compared for Po.", "limits": "There is no silicon channel, gate metal or fixed charge, and the layer was put at the interface by hand. The potentials have no explicit long-range electrostatics. PET-MAD's energies favour large dipoles more than r²SCAN's do, so it probably exaggerates differences between layers. The slab's free faces can set its gap. The melt's height is fixed by an assumed volume for each oxide, which the added thickness mostly repeats.", "note": "This is one small glass. Its step scatters from glass to glass by 0.6 to 1.2 V, depending on the layer, so only the mean of many is a prediction. A state's shares are as the DFT code divides it among the atoms, and another division would give other shares.", "zero_of_the_shifts": "The blank only adds HfO₂ to HfO₂, which should shift nothing, yet its vacuum step lies 0.26 ± 0.05 V from that of the stack with no layer, for an unknown cause. So the zero of these shifts is unsure by about that much, and those from the blank were mostly more negative than the measured ones.", "threshold_shift_of_all_cells_V": {"mean": -1.152, "standard_error": 0.073, "cells": 127, "mean_from_the_stack_with_no_layer": -0.888}, "r2SCAN": {"vacuum_step_hafnia_less_silica_eV": -1.015, "slab_gap_eV": 2.121, "highest_filled_state_shares": {"Si": 0.03, "O": 0.88, "Hf": 0.0, "Po": 0.08, "Ba": 0.01}, "lowest_empty_state_shares": {"Si": 0.02, "O": 0.44, "Hf": 0.0, "Po": 0.54, "Ba": 0.0}, "threshold_shift_V": -0.679, "largest_force_left_eV_per_angstrom": 0.263, "dopants": {"Ba": {"effective_coordination_number": 5.92, "oxygen_bond_angstrom": 2.707, "share_of_its_oxygens_on_Si": 0.32, "share_of_its_oxygens_on_Hf": 0.59}, "Po": {"effective_coordination_number": 3.76, "oxygen_bond_angstrom": 2.112, "share_of_its_oxygens_on_Si": 0.62, "share_of_its_oxygens_on_Hf": 0.08}}, "Si_O_Si_bridges": 42, "oxygens_on_one_Si": 13, "O_O_bonds": 0}, "structure_from_the_learned_potentials": {"cell_angstrom": [10.5, 10.5, 30.0], "elements": "Si O O O O O Si O O O O O Si Si O Si O O O Si O O O Si O Si Si Si O O Si Si O Si Si Si O O O Si Si O Si O O Si O O O O O Si O Si O O O O Si O Si O Si O O O O O O O O O O O O O O O Hf Hf O O O O O Hf Hf Hf Hf O O O O O O O Hf O Hf Hf O Hf O Hf Hf O O O O O Hf O O O O O O Hf O O O Hf O O Hf Hf O Hf O O Hf O Hf Hf O Hf O O O O O O Hf Hf O O Po O Ba O Ba O O O Po Ba Po O O O O O Ba Po", "tags": "11011111001111111000010010000111011000100000100000101010101000101110011111122212122121211121221121222221222111211212211212111112221221221112221111111111111111111111", "positions_angstrom": [[9.504, 1.614, 14.402], [5.155, 9.382, 17.492], [5.498, 1.942, 7.946], [5.833, 8.161, 12.081], [4.131, 3.253, 11.577], [3.654, 8.074, 10.242], [2.764, 6.843, 9.623], [0.403, 2.052, 13.67], [8.62, 5.064, 6.846], [3.021, 6.167, 8.153], [2.846, 1.342, 12.568], [7.685, 3.354, 11.162], [5.045, 8.829, 10.87], [7.438, 1.997, 12.042], [5.704, 7.683, 15.537], [5.798, 9.22, 15.996], [5.793, 5.222, 10.912], [2.45, 4.68, 5.944], [6.457, 4.384, 8.175], [3.416, 8.642, 6.407], [3.221, 0.674, 7.586], [8.064, 5.62, 9.538], [1.993, 8.897, 7.203], [6.089, 3.212, 7.124], [8.446, 7.988, 14.395], [8.752, 9.887, 7.468], [2.376, 6.126, 6.638], [6.188, 8.374, 7.958], [5.011, 3.895, 6.12], [3.665, 1.53, 10.006], [3.517, 4.773, 14.337], [4.296, 1.53, 11.59], [9.232, 0.253, 6.169], [7.42, 5.006, 10.939], [8.735, 9.191, 15.505], [0.744, 7.982, 7.73], [3.233, 3.182, 7.939], [9.786, 8.64, 7.641], [1.27, 7.529, 9.271], [7.53, 5.58, 7.962], [8.826, 3.444, 6.748], [0.48, 1.343, 7.786], [0.002, 1.269, 6.227], [3.533, 9.895, 5.377], [3.108, 5.58, 10.61], [3.462, 3.5, 6.34], [7.404, 2.807, 6.276], [4.726, 8.61, 7.341], [8.807, 0.345, 8.788], [3.287, 2.171, 5.433], [8.205, 7.305, 18.982], [3.953, 1.818, 8.488], [9.312, 2.348, 15.785], [2.821, 0.724, 5.98], [2.381, 3.658, 13.92], [9.991, 2.781, 5.82], [8.158, 0.639, 11.438], [9.069, 2.975, 8.29], [4.304, 4.826, 11.445], [6.768, 6.92, 7.54], [9.789, 1.638, 8.847], [0.836, 6.633, 6.8], [2.05, 2.053, 13.86], [7.237, 9.408, 7.294], [4.479, 10.294, 11.357], [0.099, 1.654, 10.284], [0.526, 10.157, 12.569], [3.229, 7.18, 5.726], [1.272, 0.677, 5.466], [0.692, 7.855, 15.142], [4.219, 5.424, 12.998], [6.054, 8.748, 9.535], [3.301, 0.19, 18.903], [7.738, 5.434, 20.931], [8.288, 2.03, 21.0], [10.023, 5.418, 24.574], [1.966, 5.424, 24.613], [7.534, 3.676, 22.805], [1.743, 7.3, 20.562], [0.818, 0.169, 24.194], [8.407, 0.043, 19.027], [10.06, 3.668, 22.616], [1.967, 8.918, 24.613], [8.104, 3.97, 18.547], [4.767, 5.43, 24.555], [1.795, 0.116, 20.369], [3.398, 8.923, 23.078], [1.596, 3.576, 20.584], [4.368, 8.746, 19.221], [5.916, 9.214, 20.42], [4.769, 1.93, 24.556], [5.336, 6.973, 19.384], [10.06, 7.17, 22.617], [4.809, 7.175, 22.596], [3.137, 8.845, 20.933], [7.586, 5.251, 15.022], [8.651, 5.426, 23.101], [0.742, 9.869, 18.545], [8.65, 1.926, 23.101], [0.818, 7.171, 24.195], [7.536, 7.178, 22.805], [6.059, 0.178, 24.188], [4.768, 8.928, 24.552], [3.521, 0.311, 16.565], [0.819, 3.67, 24.196], [2.28, 0.17, 22.795], [4.808, 3.673, 22.6], [4.572, 1.895, 17.295], [2.543, 9.039, 16.472], [2.502, 5.46, 20.984], [6.06, 3.677, 24.188], [0.688, 1.722, 20.369], [8.34, 8.873, 21.041], [7.208, 5.428, 24.618], [3.137, 1.898, 20.985], [2.282, 3.673, 22.798], [10.023, 8.926, 24.573], [9.578, 8.948, 19.384], [0.073, 4.467, 19.684], [1.969, 1.92, 24.613], [5.863, 1.686, 12.249], [6.06, 7.178, 24.185], [7.317, 9.798, 16.007], [0.219, 7.19, 19.192], [6.919, 7.29, 20.528], [0.995, 8.044, 17.186], [9.584, 8.857, 16.855], [3.399, 1.923, 23.081], [7.21, 1.929, 24.623], [7.532, 0.18, 22.806], [4.237, 2.244, 19.223], [7.207, 8.929, 24.619], [3.398, 5.425, 23.081], [7.26, 0.269, 20.604], [2.279, 7.173, 22.794], [8.65, 8.929, 23.099], [0.587, 9.029, 20.878], [2.668, 7.535, 18.733], [5.343, 3.966, 19.398], [4.807, 0.176, 22.6], [10.027, 1.92, 24.569], [10.058, 0.166, 22.614], [9.43, 5.617, 18.574], [7.11, 3.599, 20.238], [9.344, 10.44, 14.533], [2.597, 3.443, 18.894], [6.739, 6.651, 13.876], [8.075, 5.786, 12.216], [6.602, 2.851, 15.812], [10.179, 9.299, 10.348], [9.952, 1.952, 18.181], [10.498, 5.994, 16.988], [2.401, 1.316, 15.247], [4.891, 10.316, 15.206], [9.097, 9.423, 12.066], [10.158, 5.4, 14.357], [1.345, 0.021, 10.723], [4.573, 4.274, 15.394], [8.209, 2.149, 13.497], [1.18, 6.989, 12.636], [6.001, 1.635, 20.004], [2.687, 6.037, 15.014], [3.992, 5.429, 17.708], [2.308, 7.853, 13.959]]}, "structure_after_r2SCAN": {"cell_angstrom": [10.5, 10.5, 30.0], "elements": "Si O O O O O Si O O O O O Si Si O Si O O O Si O O O Si O Si Si Si O O Si Si O Si Si Si O O O Si Si O Si O O Si O O O O O Si O Si O O O O Si O Si O Si O O O O O O O O O O O O O O O Hf Hf O O O O O Hf Hf Hf Hf O O O O O O O Hf O Hf Hf O Hf O Hf Hf O O O O O Hf O O O O O O Hf O O O Hf O O Hf Hf O Hf O O Hf O Hf Hf O Hf O O O O O O Hf Hf O O Po O Ba O Ba O O O Po Ba Po O O O O O Ba Po", "tags": "11011111001111111000010010000111011000100000100000101010101000101110011111122212122121211121221121222221222111211212211212111112221221221112221111111111111111111111", "positions_angstrom": [[9.211, 1.86, 14.208], [4.659, 9.659, 17.141], [5.498, 1.942, 7.946], [5.665, 8.303, 12.085], [4.169, 3.282, 11.761], [3.567, 7.972, 10.258], [2.671, 6.776, 9.61], [0.06, 2.249, 13.327], [8.62, 5.064, 6.846], [3.021, 6.167, 8.153], [2.588, 1.503, 12.386], [7.517, 3.318, 11.005], [4.878, 8.855, 10.825], [7.363, 1.923, 11.88], [5.267, 7.945, 15.222], [5.325, 9.496, 15.646], [5.653, 5.24, 10.785], [2.45, 4.68, 5.944], [6.457, 4.384, 8.175], [3.416, 8.642, 6.407], [3.221, 0.674, 7.586], [8.015, 5.643, 9.545], [1.993, 8.897, 7.203], [6.089, 3.212, 7.124], [8.041, 8.301, 14.151], [8.752, 9.887, 7.468], [2.376, 6.126, 6.638], [6.188, 8.374, 7.958], [5.011, 3.895, 6.12], [3.632, 1.697, 10.006], [3.112, 5.054, 14.089], [4.199, 1.571, 11.567], [9.232, 0.253, 6.169], [7.29, 4.97, 10.888], [8.291, 9.497, 15.269], [0.744, 7.982, 7.73], [3.233, 3.182, 7.939], [9.786, 8.64, 7.641], [1.2, 7.451, 9.251], [7.53, 5.58, 7.962], [8.826, 3.444, 6.748], [0.48, 1.343, 7.786], [0.002, 1.269, 6.227], [3.533, 9.895, 5.377], [2.938, 5.463, 10.558], [3.462, 3.5, 6.34], [7.404, 2.807, 6.276], [4.726, 8.61, 7.341], [8.807, 0.345, 8.788], [3.287, 2.171, 5.433], [7.596, 7.646, 18.63], [3.953, 1.818, 8.488], [9.156, 2.785, 15.497], [2.821, 0.724, 5.98], [2.055, 3.889, 13.586], [9.991, 2.781, 5.82], [8.297, 0.65, 11.505], [9.069, 2.975, 8.29], [4.205, 4.839, 11.398], [6.768, 6.92, 7.54], [9.789, 1.638, 8.847], [0.836, 6.633, 6.8], [1.681, 2.295, 13.593], [7.237, 9.408, 7.294], [4.108, 10.278, 11.275], [0.114, 1.788, 10.257], [0.591, 10.271, 12.56], [3.229, 7.18, 5.726], [1.272, 0.677, 5.466], [0.127, 8.146, 14.931], [4.044, 5.608, 12.854], [5.952, 8.774, 9.532], [2.756, 0.516, 18.512], [7.164, 5.799, 20.572], [7.734, 2.399, 20.612], [9.45, 5.801, 24.203], [1.393, 5.807, 24.242], [6.961, 4.059, 22.434], [1.124, 7.684, 20.264], [0.245, 0.552, 23.823], [7.777, 0.402, 18.649], [9.487, 4.051, 22.246], [1.394, 9.3, 24.242], [7.53, 4.303, 18.212], [4.194, 5.813, 24.184], [1.228, 0.474, 20.008], [2.825, 9.306, 22.708], [1.045, 3.936, 20.229], [3.816, 9.094, 18.899], [5.34, 9.587, 20.074], [4.196, 2.312, 24.186], [4.735, 7.32, 19.089], [9.487, 7.553, 22.246], [4.236, 7.558, 22.226], [2.555, 9.226, 20.578], [7.273, 5.62, 15.104], [8.078, 5.809, 22.73], [0.196, 10.22, 18.186], [8.077, 2.309, 22.73], [0.245, 7.554, 23.825], [6.963, 7.561, 22.435], [5.486, 0.561, 23.818], [4.195, 9.31, 24.182], [3.084, 0.578, 16.27], [0.246, 4.052, 23.825], [1.707, 0.553, 22.424], [4.235, 4.056, 22.229], [4.164, 2.131, 16.962], [2.059, 9.274, 16.06], [1.926, 5.835, 20.605], [5.487, 4.06, 23.817], [0.139, 2.083, 20.046], [7.762, 9.249, 20.667], [6.635, 5.811, 24.247], [2.584, 2.261, 20.609], [1.709, 4.056, 22.427], [9.45, 9.309, 24.202], [8.957, 9.307, 18.986], [-0.49, 4.796, 19.311], [1.396, 2.302, 24.242], [5.798, 1.476, 11.947], [5.487, 7.56, 23.814], [6.831, 10.116, 15.636], [-0.401, 7.528, 18.923], [6.347, 7.657, 20.189], [0.483, 8.379, 16.958], [9.0, 9.091, 16.68], [2.826, 2.305, 22.71], [6.637, 2.312, 24.252], [6.959, 0.562, 22.436], [3.691, 2.585, 18.849], [6.634, 9.312, 24.248], [2.825, 5.808, 22.71], [6.679, 0.644, 20.268], [1.706, 7.556, 22.423], [8.077, 9.311, 22.728], [-0.005, 9.427, 20.509], [2.059, 7.924, 18.419], [4.799, 4.295, 18.96], [4.234, 0.559, 22.229], [9.454, 2.303, 24.198], [9.485, 0.549, 22.243], [8.86, 5.968, 18.227], [6.523, 3.957, 19.917], [9.108, 10.71, 14.467], [2.043, 3.765, 18.526], [6.431, 6.883, 13.759], [7.844, 5.726, 12.208], [6.254, 3.336, 15.748], [10.38, 9.456, 10.236], [9.359, 2.322, 17.942], [10.06, 6.326, 16.731], [1.959, 1.622, 15.012], [4.361, 10.518, 14.831], [9.331, 9.262, 11.95], [9.768, 5.478, 14.207], [1.407, 0.248, 10.702], [4.061, 4.629, 15.274], [7.841, 2.317, 13.409], [0.352, 7.612, 12.432], [5.4, 2.025, 19.765], [2.114, 6.304, 14.522], [3.344, 5.789, 17.479], [1.723, 8.254, 13.795]]}, "run_times": ["melt and quench of 2 cells with the learned potential PET-MAD, 64 runs (164 atoms): 2,503 to 6,316 s each on 4 vCPUs (AMD EPYC, Intel Xeon).", "r²SCAN relaxation, 127 runs (164 atoms): 469 to 2,619 s each on 16 vCPUs (AMD EPYC, Intel Xeon).", "HSE06 single point, 4 runs (164 atoms): 750 to 1,124 s each on 16 vCPUs (AMD EPYC, Intel Xeon)."]}